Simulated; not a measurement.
{"formula": "Rb6AuH3Cl2", "space_group": "C2/m", "property": "effective masses", "method": {"name": "r²SCAN+rVV10 without spin–orbit coupling or phonons, as the bare bands' conductivity masses, averaged over each edge's carriers at 300 K", "program": "The DFT code and BoltzTraP2 26.3.1", "known_error": "We have no test on bands as narrow as its holes', whose masses depend strongly on the functional, and whose real carriers often hop as small polarons, while in our tests the electrons' masses of 12 semiconductors were 8% off HSE06's."}, "notes": ["A carrier's mass is the harmonic mean over directions.", "The distance to the next band is the least at one k-point, among the states within 0.1 eV of the edge.", "Spin–orbit coupling on its heavy atoms can change the masses markedly.", "Values are capped at 50 mₑ. A heavier mass is only rough, and the interpolation's noise can make it far too light.", "Coordinates of k are in the reciprocal axes of the conventional cell.", "The remaining notes are on the crystal's structure and ground state.", "In our tests on compounds of Rh, Ir, Pd, Pt or Au with oxygen or a halogen, the gap in r²SCAN+rVV10 was typically 30 to 50% narrower than HSE06's, which may itself be too wide."], "values": {"electron_mass_mₑ": 0.63, "electron_masses_by_direction_mₑ": {"along b": 0.27, "along c": 0.99, "normal to the bc plane": "over 50"}, "electron_density_of_states_mass_mₑ": 1.6, "effective_density_of_conduction_states_at_300_K_per_cm3": 5.1e+19, "conduction_bottom_at": "zone-boundary point k = (0.5, 0.5, 0)", "distance_to_the_next_conduction_band_eV": 0.75, "hole_mass_mₑ": 5.4, "hole_masses_by_direction_mₑ": {"along b": 2.9, "at 3° from the normal to the bc plane": 6.5, "at 3° from c": 20}, "hole_density_of_states_mass_mₑ": 6.6, "effective_density_of_valence_states_at_300_K_per_cm3": 4.2e+20, "valence_top_at": "near k = (0, 0.45, 0)", "distance_to_the_next_valence_band_eV": 0.0}, "structure": {"cell": {"a": 19.554, "b": 4.433, "c": 9.015, "beta": 103.79}, "sites": [["Rb", "4i", 0.1625, 0, 0.5957], ["Rb", "4i", 0.1751, 0, 0.0744], ["Rb", "4i", 0.495, 0, 0.2754], ["Au", "2a", 0, 0, 0], ["H", "2c", 0, 0, 0.5], ["H", "4i", 0.3327, 0, 0.1691], ["Cl", "4i", 0.3335, 0, 0.6653]], "relaxed_in": "r²SCAN+rVV10", "starting_structure": "a calculated one from the Alexandria database"}, "ground_state": {"method": "r²SCAN+rVV10", "program": "dft", "energy_above_hull_meV_per_atom": 37, "magnetic_order": "none"}, "notes_on_the_results": {"notes": ["Electrons, whose edge lies at the zone-boundary point k = (0.5, 0.5, 0): 0.27 mₑ along b, 0.99 along c and 82 normal to the bc plane, with a harmonic mean of 0.63. Their density-of-states mass, with all bands and valleys, is 1.60 mₑ. At the edge's own wavevector, the next band lies 0.89 eV higher. Among the states within 0.1 eV of the edge, that vertical distance falls to about 0.75 eV."]}, "run_times": {"this_property": ["r²SCAN+rVV10 single point with band energies, 6 runs (12 atoms, 24 k-points): from 8 s (bands at 50 k-points) to 20 s (bands at 320 k-points) on 16 vCPUs (Intel Xeon), summing to 84 s.", "BoltzTraP2, band interpolation and Boltzmann transport (12 atoms, 5 bands, 700 irreducible k-points): 20 s on 4 vCPUs (AMD EPYC).", "Together these used 24 vCPU-minutes."]}}